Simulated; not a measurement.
{"material": "amorphous Hf₂Si₂O₅N₂", "defect": "interstitial Cl", "method": "These results are calculated by density functional theory, in the hybrid HSE06 unless a key names another functional. The film is modelled by 6 periodic cells, with no surface, which were chosen from 12 for a low energy, a wide gap and few dangling bonds. First the learned potential PET-MAD-S 1.6 quenched them from the melt at about 70 K/ps, with springs to keep hot anions from pairing. r²SCAN then aged each by keeping whichever of over 100 local disturbances lowered it, and r²SCAN+rVV10 relaxed it to zero stress. Plain r²SCAN then relaxed its atoms once more. Each site is a random hollow of a cell. The film only relaxes about the defect, and isn't melted or annealed with it, so an impurity that was there during growth may be bonded otherwise. The search can move the defect by a bond or more, and to another place at each charge. Our plane-wave PAW DFT code relaxed each charge at fixed volume and spin, first in r²SCAN (500 eV) from distorted starts and from the neighbouring charges' structures, and then in HSE06 (450 eV) from the best of those, at Γ. Spin–orbit coupling and zero-point motion are left out. Charged cells have Kumagai and Oba's correction, and vertical levels that of Gake et al., both in our own code, with the film's dielectric constants from perturbation theory in r²SCAN, at Γ in one to three of its cells.", "known_error": "In our tests, mostly on vacancies, H and main-group guests in oxides and nitrides, a site's thermodynamic level in HSE06 moved by 0.05 eV in VASP at the same structures (root mean square), by 0.2 in a cell four times as large, and by 0.2 with 60% more starts, which moved a mean of six sites by 0.1. Most hardly moved, and a few by 1 eV or more. Those starts moved HSE06's vertical levels by 0.4 eV, and formation energies in both HSE06 and r²SCAN by 0.2, apart from two sites in Si₃N₄. Where we compared them, HSE06's gaps of such cells lay from about 1.5 eV under measured ones (SiO₂ and AlN) to about 1 over (Nb₂O₅), so whether a level near an edge is in a real film's gap isn't settled.", "check_against_measurements": "We found no measured level of an identified defect in an amorphous nitride. In HSE06, eleven vertical levels in amorphous oxides were 0.9 eV from measured absorption, photoemission and detrapping energies (root mean square), which misses our bar of 0.6, though an absorption also has the attraction that these leave out. The error in a change was 1.2 eV, against 2.1 for predicting none. HSE06's thermodynamic levels in two silicate glasses failed against redox potentials in melts: under 80% of pairs were in order, and changes were worse than predicting none. A melt compensates each charge and these cells don't, and the errors follow the defect's charge, by about 1 eV for each unit.", "definitions": "A level is the Fermi level at which two relaxed charges are equal in energy, whatever barrier lies between them. A vertical level keeps the atoms of its first charge, and has no attraction between electron and hole. Each method's edges are its own highest filled and lowest empty levels of the same cell with nothing added. They can be tail states, and they and the film's own traps can lie on the miscoordinated atoms that a fast quench leaves. U is the level at which a charge gains an electron less that at which it loses one. It is given only at sites where every carrier is on or beside the defect, so its mean needn't be the difference of the mean levels. A carrier counts as spread if under about half of it lies in a sphere of 15 atoms' volume. So small a cell can't hold a shallow, hydrogen-like state. A state with no unpaired electron is spin-restricted. Each method has its own state of each charge, which is the lowest that it found, except that one with a spread carrier has to be 0.7 eV lower to count, and one with a carrier trapped elsewhere 0.5 eV. Charges that weren't tried can be lower, as the film itself can trap further carriers. A bond is any contact within 0.45 Å of the covalent radii's sum that no third atom bridges at over 80°. Formation energies have the Fermi level at the method's own valence edge, and exchange atoms with Cl₂ molecules. They leave out what the glass itself gained, where undoing the defect shows a gain. An atom's spin or share is that in its Voronoi cell.", "charges_tried": ["+1", "0", "−1"], "site": "4 of 6", "place_angstrom": [6.13, 6.8, 4.5], "the_host_cells_atoms_by_number_of_bonds_in_r2scan": {"Hf": {"5": 7, "6": 10, "7": 2, "9": 1}, "N": {"3": 12, "4": 8}, "O": {"2": 21, "3": 29}, "Si": {"4": 19, "5": 1}}, "structure_before_relaxing_made_from_the_r2scan_host": {"lattice_angstrom": [[10.876, -0.064, -0.208], [-0.064, 11.077, -0.252], [-0.207, -0.256, 11.695]], "positions_angstrom": {"Hf1": [4.78, 10.76, 4.33], "Hf2": [4.6, 4.97, 7.13], "Hf3": [8.33, 6.34, 6.22], "Hf4": [5.16, 3.08, 9.85], "Hf5": [0.09, 10.51, 6.63], "Hf6": [8.18, 7.62, 2.85], "Hf7": [7.34, 10.61, 2.22], "Hf8": [6.65, -0.38, 10.93], "Hf9": [1.3, 1.28, 0.93], "Hf10": [2.22, 3.99, 10.44], "Hf11": [4.92, 8.63, 1.07], "Hf12": [3.78, 6.69, 9.64], "Hf13": [10.32, 2.46, 8.62], "Hf14": [0.69, 7.73, 10.58], "Hf15": [10.52, 0.1, 3.29], "Hf16": [7.01, 2.77, 0.82], "Hf17": [1.5, 6.82, 6.31], "Hf18": [8.03, 11.08, 7.68], "Hf19": [4.77, 5.28, 1.6], "Hf20": [4.99, 7.99, 6.64], "N21": [1.23, 8.74, 6.93], "N22": [5.94, 4.15, 11.49], "N23": [5.22, 6.91, -0.14], "N24": [10.38, 5.94, 6.03], "N25": [1.42, 2.44, 9.31], "N26": [2.34, 0.2, 10.92], "N27": [2.92, 3.88, 3.04], "N28": [2.6, 6.42, 4.58], "N29": [2.5, 8.68, 9.62], "N30": [9.64, 3.83, 10.02], "N31": [3.97, 4.68, 9.17], "N32": [8.99, 10.16, 6.06], "N33": [3.35, 6.75, 7.4], "N34": [7.63, 6.15, 10.36], "N35": [4.21, 8.77, 4.86], "N36": [0.73, 7.76, 0.91], "N37": [2.93, 9.2, 0.6], "N38": [7.1, 5.98, 1.68], "N39": [9.95, 5.52, 0.33], "N40": [0.99, 3.45, 0.55], "O41": [4.41, 1.54, 3.95], "O42": [8.0, 5.79, 4.16], "O43": [3.06, 1.56, 1.74], "O44": [8.05, 7.36, 7.91], "O45": [10.43, 0.84, 11.08], "O46": [8.97, 2.98, 0.71], "O47": [1.92, 6.05, 10.22], "O48": [5.91, 6.26, 6.28], "O49": [10.16, 6.56, 9.58], "O50": [6.83, 10.48, 4.31], "O51": [2.95, 5.06, 0.72], "O52": [0.26, 1.72, 2.59], "O53": [1.83, -0.13, 8.32], "O54": [3.73, 4.13, 5.65], "O55": [3.91, 1.2, 8.81], "O56": [4.19, 7.27, 2.45], "O57": [6.6, 0.81, 1.16], "O58": [8.64, 1.17, 3.49], "O59": [5.48, 5.11, 3.51], "O60": [5.2, 10.19, 2.43], "O61": [0.64, 0.15, 5.17], "O62": [4.99, 0.52, 6.43], "O63": [2.11, 8.69, 3.16], "O64": [3.95, 9.69, 7.68], "O65": [9.67, 3.47, 4.57], "O66": [7.55, 3.47, 2.97], "O67": [4.72, 9.78, 11.01], "O68": [9.97, 7.06, 2.67], "O69": [0.77, 10.41, 1.72], "O70": [10.16, 0.51, 8.09], "O71": [6.14, -0.03, 8.81], "O72": [5.58, 7.3, 8.75], "O73": [7.81, 8.03, 4.84], "O74": [7.32, 2.53, 5.41], "O75": [7.0, 8.71, 1.55], "O76": [5.14, 3.16, 1.84], "O77": [10.6, 3.35, 6.96], "O78": [6.58, 9.43, 6.66], "O79": [10.43, 9.32, 10.37], "O80": [1.26, 4.31, 5.27], "O81": [3.6, 2.69, 10.92], "O82": [8.03, 4.54, 6.93], "O83": [9.02, 9.62, 2.91], "O84": [6.49, 1.7, 10.66], "O85": [7.12, 8.82, 10.09], "O86": [5.87, 3.34, 7.69], "O87": [8.47, -0.17, 9.84], "O88": [0.91, 5.44, 2.44], "O89": [8.6, 10.68, 0.28], "O90": [8.11, 2.01, 7.83], "Si91": [10.18, 3.81, 0.02], "Si92": [-0.07, 6.49, 1.67], "Si93": [9.51, 10.56, 10.77], "Si94": [2.67, 4.69, 4.55], "Si95": [1.86, 4.35, 1.74], "Si96": [8.36, 2.63, 4.15], "Si97": [4.78, 0.11, 7.95], "Si98": [7.03, 5.05, 3.13], "Si99": [7.62, 9.53, 5.4], "Si100": [3.04, 9.82, 10.88], "Si101": [2.33, 9.36, 8.07], "Si102": [9.25, 5.5, 10.38], "Si103": [1.62, 9.0, 1.64], "Si104": [3.32, 7.76, 3.81], "Si105": [7.16, 7.45, 9.27], "Si106": [10.62, 4.28, 5.64], "Si107": [7.31, 3.11, 6.94], "Si108": [6.72, 6.01, -0.08], "Si109": [2.34, 1.04, 9.47], "Si110": [3.94, 2.45, 2.72], "Cl111": [6.13, 6.8, 4.5]}}, "gap_in_hse06_ev": 4.31, "gap_in_r2scan_ev": 3.32, "levels": [{"charges": "+1/0", "above_valence_edge_in_hse06_ev": 1.56, "below_conduction_edge_in_hse06_ev": 2.75, "above_valence_edge_in_r2scan_ev": 0.74, "notes_on_hse06": ["Here a carrier lies mainly on the film's atoms beyond the defect's first neighbours at charge 0, in a trap that the film has anyway or that the defect made."]}, {"charges": "0/−1", "above_valence_edge_in_hse06_ev": 1.74, "below_conduction_edge_in_hse06_ev": 2.57, "above_valence_edge_in_r2scan_ev": 1.08, "notes_on_hse06": ["Here a carrier lies mainly on the film's atoms beyond the defect's first neighbours at charge 0, in a trap that the film has anyway or that the defect made."]}], "states_in_hse06": [{"charge": "+1", "unpaired_electrons": 0, "carriers": "on or beside the defect", "lowest_of_the_charges_tried_at_fermi_levels": "below 1.56 eV", "formation_energy_in_hse06_ev": -0.69, "formation_energy_in_r2scan_ev": -0.24, "correction_included_in_hse06_ev": 0.31, "bonds_of_the_added_Cl": "N at 1.72, Hf at 2.71 Å", "new_bonds_between_anions": ["N35–Cl111 at 1.72 Å"], "other_minima": [{"uncorrected_energy_over_this_in_hse06_ev": 0.63, "unpaired_electrons": 2, "carriers": "some trapped elsewhere in the film"}], "unpaired_electrons_tried_in_either_method": [0, 2], "starts": {"HSE06": 2, "r²SCAN": 27}, "largest_force_ev_per_angstrom": 0.035, "relaxed_positions_of_atoms_that_moved_over_0.15_angstrom": {"Hf1": [5.71, 12.15, 4.61], "Hf6": [8.18, 7.83, 2.88], "Hf7": [7.7, 10.91, 2.26], "Hf8": [6.69, -0.51, 10.99], "Hf11": [5.01, 8.43, 1.0], "Hf14": [0.62, 7.7, 10.42], "Hf15": [10.83, 0.1, 3.37], "Hf16": [6.96, 2.62, 0.96], "Hf18": [7.98, 11.24, 7.77], "N22": [6.0, 4.13, 11.67], "N32": [8.89, 10.31, 6.2], "N34": [7.57, 6.03, 10.26], "N35": [4.03, 8.56, 4.84], "N36": [0.72, 7.75, 0.73], "N37": [3.07, 9.17, 0.68], "N38": [7.08, 6.28, 1.65], "O41": [4.22, 1.9, 4.15], "O42": [7.98, 6.01, 4.13], "O43": [3.18, 1.39, 1.83], "O46": [8.95, 2.84, 0.67], "O52": [0.59, 1.71, 2.68], "O54": [3.51, 4.07, 5.72], "O57": [6.5, 0.57, 1.11], "O58": [9.11, 1.22, 3.61], "O60": [6.84, 12.74, 3.0], "O61": [0.72, 0.11, 5.35], "O62": [5.64, 0.82, 6.83], "O63": [1.96, 8.48, 3.08], "O64": [3.92, 9.8, 7.53], "O65": [9.42, 3.54, 4.7], "O66": [7.82, 3.76, 2.81], "O67": [4.78, 9.61, 11.02], "O68": [9.89, 7.14, 2.49], "O71": [6.15, -0.27, 8.99], "O73": [8.02, 8.16, 4.91], "O75": [6.73, 9.09, 1.93], "O78": [6.44, 9.39, 6.57], "O80": [1.07, 4.1, 4.95], "O83": [9.21, 9.7, 2.89], "O85": [7.24, 8.68, 10.27], "O90": [8.16, 2.15, 7.85], "Si94": [2.53, 4.6, 4.52], "Si96": [8.27, 2.62, 3.98], "Si97": [4.89, 0.1, 8.06], "Si98": [7.12, 5.22, 3.05], "Si104": [3.17, 7.57, 3.69], "Cl111": [3.81, 10.22, 4.43]}}, {"charge": "0", "unpaired_electrons": 1, "carriers": "some trapped elsewhere in the film", "lowest_of_the_charges_tried_at_fermi_levels": "above 1.56 eV and below 1.74 eV", "formation_energy_in_hse06_ev": 0.87, "formation_energy_in_r2scan_ev": 0.49, "bonds_of_the_added_Cl": "Hf at 2.48, Hf at 2.89 Å", "atoms_with_most_spin": [{"atom": "N35", "spin": 0.66, "from_the_added_atom_angstrom": 3.0, "bonds": "Si at 1.70, Hf at 2.12, Hf at 2.32 Å"}, {"atom": "N28", "spin": 0.27, "from_the_added_atom_angstrom": 4.7, "bonds": "Si at 1.68, Si at 1.70, Hf at 2.13 Å"}], "other_minima": [{"uncorrected_energy_over_this_in_hse06_ev": 0.14, "unpaired_electrons": 1}], "unpaired_electrons_tried_in_either_method": [1], "starts": {"HSE06": 2, "r²SCAN": 25}, "largest_force_ev_per_angstrom": 0.031, "relaxed_positions_of_atoms_that_moved_over_0.15_angstrom": {"Hf1": [5.66, 12.04, 4.49], "Hf2": [4.34, 4.82, 7.16], "Hf3": [8.59, 6.44, 6.14], "Hf4": [5.27, 3.12, 9.96], "Hf5": [-0.04, 10.48, 6.88], "Hf6": [8.25, 7.84, 2.88], "Hf7": [7.77, 10.9, 2.24], "Hf8": [6.71, -0.52, 10.97], "Hf9": [1.47, 1.28, 0.95], "Hf11": [4.99, 8.51, 1.13], "Hf13": [10.47, 2.62, 8.52], "Hf14": [0.61, 7.7, 10.32], "Hf15": [10.87, 0.1, 3.39], "Hf16": [6.99, 2.63, 0.95], "Hf17": [1.64, 7.0, 6.29], "Hf18": [8.01, 11.43, 7.84], "Hf20": [4.87, 7.79, 6.69], "N21": [1.08, 8.74, 7.24], "N22": [6.03, 4.15, 11.65], "N24": [10.56, 5.94, 5.88], "N26": [2.5, 0.18, 10.97], "N27": [2.91, 3.93, 2.9], "N28": [2.35, 6.15, 4.47], "N32": [8.78, 10.24, 6.45], "N33": [3.21, 6.62, 7.54], "N35": [3.37, 8.1, 5.23], "N36": [0.65, 7.8, 0.63], "N38": [7.11, 6.27, 1.67], "O41": [4.3, 2.09, 4.17], "O42": [7.94, 6.07, 4.15], "O43": [3.26, 1.39, 1.81], "O45": [10.57, 0.77, 11.2], "O48": [5.59, 6.05, 6.26], "O49": [10.09, 6.45, 9.45], "O50": [7.15, 10.53, 4.27], "O52": [0.7, 1.7, 2.73], "O54": [3.26, 3.99, 5.78], "O57": [6.57, 0.58, 1.08], "O58": [9.17, 1.25, 3.58], "O60": [6.87, 12.73, 2.95], "O61": [0.63, -0.01, 5.43], "O62": [5.52, 0.69, 6.7], "O63": [1.83, 8.43, 3.01], "O64": [3.89, 9.76, 7.54], "O65": [9.33, 3.54, 4.76], "O66": [7.83, 3.77, 2.81], "O67": [4.8, 9.63, 11.08], "O68": [9.92, 7.1, 2.45], "O70": [10.15, 0.7, 8.2], "O71": [6.19, -0.3, 8.88], "O73": [8.34, 8.22, 4.91], "O74": [7.15, 2.54, 5.4], "O75": [6.84, 9.07, 1.9], "O77": [10.85, 3.48, 6.87], "O78": [6.27, 9.12, 6.22], "O79": [10.43, 9.34, 10.15], "O80": [0.93, 3.91, 4.69], "O82": [7.99, 4.71, 6.8], "O83": [9.31, 9.71, 2.82], "O85": [7.25, 8.71, 10.16], "O88": [0.95, 5.59, 2.25], "O90": [8.21, 2.3, 7.78], "Si92": [-0.11, 6.54, 1.47], "Si94": [2.42, 4.45, 4.48], "Si96": [8.25, 2.6, 3.98], "Si98": [7.14, 5.24, 3.06], "Si103": [1.58, 8.94, 1.48], "Si104": [2.98, 7.49, 3.69], "Si106": [10.6, 4.25, 5.48], "Si107": [7.29, 3.3, 6.9], "Cl111": [4.38, 10.26, 3.34]}}, {"charge": "−1", "unpaired_electrons": 0, "lowest_of_the_charges_tried_at_fermi_levels": "above 1.74 eV", "formation_energy_in_hse06_ev": 2.61, "formation_energy_in_r2scan_ev": 1.58, "correction_included_in_hse06_ev": -0.04, "bonds_of_the_added_Cl": "Hf at 2.47, Hf at 2.73 Å", "unpaired_electrons_tried_in_either_method": [0], "starts": {"HSE06": 1, "r²SCAN": 15}, "largest_force_ev_per_angstrom": 0.024, "relaxed_positions_of_atoms_that_moved_over_0.15_angstrom": {"Hf1": [5.54, 12.02, 4.43], "Hf6": [8.13, 7.78, 2.91], "Hf7": [7.67, 10.86, 2.22], "Hf15": [10.79, 0.07, 3.34], "Hf16": [6.93, 2.63, 0.96], "N22": [5.97, 4.14, 11.64], "N27": [2.88, 4.09, 2.94], "N28": [2.31, 6.38, 4.57], "N35": [4.21, 8.32, 4.93], "N37": [2.94, 9.05, 0.54], "N38": [7.07, 6.21, 1.69], "O41": [4.19, 2.13, 4.18], "O42": [7.96, 5.93, 4.16], "O46": [8.91, 2.85, 0.65], "O50": [6.97, 10.46, 4.24], "O52": [0.43, 1.69, 2.6], "O54": [3.43, 4.23, 5.72], "O56": [4.08, 7.16, 2.42], "O57": [6.52, 0.58, 1.04], "O58": [9.06, 1.16, 3.62], "O60": [6.8, 12.7, 2.92], "O61": [0.82, 0.16, 5.26], "O62": [5.22, 0.73, 6.59], "O65": [9.36, 3.45, 4.73], "O66": [7.78, 3.71, 2.82], "O68": [9.84, 7.07, 2.57], "O73": [7.93, 8.08, 4.94], "O74": [7.11, 2.46, 5.4], "O75": [6.8, 9.0, 1.83], "O80": [1.01, 4.03, 4.93], "O83": [9.2, 9.65, 2.87], "O85": [7.22, 8.74, 10.18], "Si94": [2.43, 4.68, 4.52], "Si95": [1.8, 4.46, 1.64], "Si96": [8.2, 2.54, 3.99], "Si98": [7.09, 5.17, 3.07], "Si104": [3.21, 7.63, 3.81], "Si110": [3.82, 2.65, 2.72], "Cl111": [4.41, 10.52, 2.82]}}]}